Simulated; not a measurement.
{"formula": "CoIn3", "space_group": "P4_2/mnm", "property": "Seebeck coefficient against doping and temperature", "of": {"carriers": "electrons"}, "method": {"name": "Boltzmann equation at a constant relaxation time, on r²SCAN's bands with spin–orbit coupling", "program": "The DFT code and BoltzTraP2 26.3.1", "known_error": "In our tests on six undoped semimetals at 300 K, it had the wrong sign in four, and missed the measured coefficients by 9 to 177 μV/K. In later tests with the DFT code on ScAs and WSi₂, whose bands overlap by over 1 eV, it had the right signs, and missed their small coefficients by up to 7 μV/K. Our only test on a doped crystal whose bands overlap by over 0.1 eV in r²SCAN was Cu₃SbSe₄, which is really a semiconductor, and there it missed measured coefficients by up to 340 μV/K."}, "notes": ["BoltzTraP2 interpolated the bands from 628 k-points that symmetry leaves distinct, and misses further points near the edges by about 5 meV.", "Each mass is that of one parabolic band with as many electrons and the same conductivity or Seebeck coefficient. Those are of the electrons alone, and count the undoped crystal's own among them.", "The values without an axis are for grains of all orientations side by side.", "While one sign of carrier conducts, the coefficient depends on how the relaxation time changes with energy, and not on its length. The second set of values has scattering in proportion to the density of states, which in doped crystals missed measurements by more, nearly always falling short, and sometimes had the wrong sign. Among undoped semimetals it had the measured sign in CoSi, NbP, NbAs, TaAs and ScAs, but on r²SCAN's bands not in Fe₂VAl.", "Doping only moves the Fermi level in the static crystal's bands, which is crude at 10²¹ per cm³. Phonon drag and polarons are left out, and whether the crystal can be so doped or so heated isn't calculated."], "caution": "Some of these results are doubtful; see the notes after them.", "structure": {"cell": {"a": 6.808, "c": 7.074}, "sites": [["Co", "4f", 0.1529, 0.1529, 0], ["In", "4c", 0, 0.5, 0], ["In", "8j", 0.3458, 0.3458, 0.2581]], "relaxed_in": "r²SCAN", "starting_structure": "a measured one from the Crystallography Open Database"}, "values": {"net_doping_per_cm3": [1e+18, 1e+19, 1e+20, 1e+21], "seebeck_coefficient_microvolt_per_K": {"300 K": [-6, -6, -5, -11], "600 K": [-21, -21, -21, -30], "900 K": [-44, -44, -44, -49]}, "seebeck_coefficient_with_scattering_by_density_of_states_microvolt_per_K": {"300 K": [-19, -19, -18, 2], "600 K": [-29, -29, -26, -1], "900 K": [-35, -35, -33, -14]}, "seebeck_coefficient_by_axis_microvolt_per_K": {"a": {"300 K": [-12, -12, -12, -13], "600 K": [-29, -29, -29, -31], "900 K": [-49, -49, -49, -50]}, "c": {"300 K": [5, 5, 6, -5], "600 K": [-8, -8, -9, -29], "900 K": [-35, -35, -36, -47]}}, "conductivity_over_relaxation_time_1e18_per_ohm_m_s": {"300 K": [98, 98, 99, 110], "600 K": [99, 99, 100, 110], "900 K": [100, 100, 100, 120]}, "conductivity_over_relaxation_time_by_axis_1e18_per_ohm_m_s": {"a": {"300 K": [92, 92, 93, 110], "600 K": [92, 93, 94, 110], "900 K": [95, 96, 97, 110]}, "c": {"300 K": [110, 110, 110, 100], "600 K": [110, 110, 110, 120], "900 K": [120, 120, 120, 130]}}, "undoped_seebeck_coefficient_microvolt_per_K": {"300 K": -6, "600 K": -21, "900 K": -44}, "undoped_seebeck_coefficient_with_scattering_by_density_of_states_microvolt_per_K": {"300 K": -19, "600 K": -29, "900 K": -35}, "undoped_seebeck_coefficient_by_axis_microvolt_per_K": {"a": {"300 K": -12, "600 K": -29, "900 K": -49}, "c": {"300 K": 5, "600 K": -8, "900 K": -35}}, "undoped_conductivity_over_relaxation_time_1e18_per_ohm_m_s": {"300 K": 98, "600 K": 99, "900 K": 100}, "undoped_conductivity_over_relaxation_time_by_axis_1e18_per_ohm_m_s": {"a": {"300 K": 92, "600 K": 92, "900 K": 95}, "c": {"300 K": 110, "600 K": 110, "900 K": 120}}, "undoped_carriers_of_each_sign_per_cm3": {"300 K": 8e+20, "600 K": 9e+20, "900 K": 1.1e+21}, "fermi_level_above_the_conduction_band_bottom_eV": {"300 K": [0.3, 0.3, 0.31, 0.4], "600 K": [0.3, 0.31, 0.31, 0.39], "900 K": [0.31, 0.31, 0.32, 0.38]}, "conductivity_mass_in_electron_masses": {"300 K": [0.44, 0.44, 0.44, 0.48], "600 K": [0.46, 0.46, 0.46, 0.5], "900 K": [0.51, 0.51, 0.51, 0.55]}, "seebeck_mass_in_electron_masses": {"300 K": [1.1, 1.1, 1.1, 1.3], "600 K": [1.3, 1.3, 1.3, 1.5], "900 K": [1.5, 1.5, 1.5, 1.7]}, "highest_power_factor_over_relaxation_time_1e10_W_per_m_K2_s": {"300 K": 1.2, "600 K": 9.9, "900 K": 28}, "doping_at_that_power_factor_per_cm3": {"300 K": 1e+21, "600 K": 1e+21, "900 K": 1e+21}, "seebeck_coefficient_at_that_power_factor_microvolt_per_K": {"300 K": -11, "600 K": -30, "900 K": -49}, "overlap_of_these_bands_eV": 0.59}, "ground_state": {"method": "r²SCAN", "program": "dft", "energy_above_hull_meV_per_atom": 0, "magnetic_order": "none"}, "notes_on_the_results": {"notes": ["The undoped crystal's own electrons and holes change the coefficient by 10 μV/K or more up to 10²¹ per cm³ at 300 K, up to 10²¹ at 600 K and up to 10²¹ at 900 K, and the second set's often at heavier doping and lower temperature too. Those values hang on the overlap, and on giving electrons and holes the same relaxation time.", "The bands have an overlap of 0.59 eV, against an overlap of 0.61 eV without spin–orbit coupling. A narrow gap or an overlap can change much with the method, and these results with it.", "Within 0.3 eV of their bottom, the conduction bands have minima at a point near k = (0.12, 0, 0) (4 valleys), at Γ (one valley, 0.07 eV higher) and at Γ (one valley, 0.27 eV higher). Here k is in the reciprocal axes of the conventional cell. Valleys with a barrier of under 15 meV between them count as one.", "If the real crystal has a gap, even HSE06 may leave it too narrow or closed, since the structure was relaxed without one, which can move the bonds that set it.", "The undoped values hang on the overlap, and the coefficient above all on the assumption that electrons and holes have the same relaxation time.", "The highest power factor is sought among the dopings of 10¹⁷ to 10²¹ per cm³ that give the coefficient the carriers' own sign, and leave the Fermi level within 0.5 eV of the overlap. At 300, 600 and 900 K it is still rising at one of those limits. At 300, 600 and 900 K its coefficient is under 100 μV/K in size, so the carriers' own conduction of heat would leave a poor thermoelectric.", "The remaining notes are on the crystal's structure and ground state.", "Learned potentials relaxed some other structures of this formula and put them higher, and DFT didn't calculate them, so one may still be lower."]}, "run_times": {"this_property": ["r²SCAN+SOC single point with band energies, 6 runs (16 atoms, 150 k-points): from 31 s (bands at 24 k-points) to 1.7 min (bands at 130 k-points) on 16 vCPUs (AMD EPYC), summing to 7.8 min.", "BoltzTraP2, band interpolation and Boltzmann transport (16 atoms, 21 bands, 628 irreducible k-points): 13 s on 4 vCPUs (AMD EPYC).", "BoltzTraP2, band interpolation and search for valleys (16 atoms, 21 bands, 628 irreducible k-points): 7 s on 4 vCPUs (AMD EPYC).", "Together these used 2.1 vCPU-hours."]}}